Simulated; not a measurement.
{"formula": "Pb6PoSe5", "space_group": "C2/m", "property": "relaxed structure and formation energy", "method": {"name": "r²SCAN+rVV10", "program": "dft", "known_error": "On compounds with a large volume per atom in our tests, it missed measured formation enthalpies by 0.06 eV per atom and volumes by 1.7% on average."}, "notes": ["A learned potential took the relaxation's first steps, and DFT finished it. No distortion of lower symmetry was looked for, except any that an order of spins or orbitals brings, so the crystal may be unstable against one.", "The hull is built from a list of measured and predicted phases of these elements, in the same method. Most of those were relaxed by a learned potential and then loosely by DFT, which in a few left the potential's cell as it was.", "Without spin–orbit coupling, which lowers free atoms of Tl, Pb, Bi and Po, the cohesive energy is too high.", "The density takes Po's mass number as 209.", "A label such as Pb1 counts that element's sites, in the structure's order.", "Our list of phases has no other structure of this formula, so none was compared.", "Nearly all the compounds of Po from which the hull is built are copies of like elements' compounds, so a missing competing phase is likelier than usual.", "Polonium has no stable isotope, so this crystal is radioactive.", "Without spin–orbit coupling, the gap in r²SCAN+rVV10 of a compound of Pb, Bi or Po can be far wider than the real one, as it is in PbTe and Bi₂Te₃.", "With spin–orbit coupling a gap in r²SCAN+rVV10 is usually too narrow, so it needn't be nearer the real one than the gap without."], "caution": "Some of these results are doubtful; see the notes after them.", "structure": {"cell": {"a": 7.621, "b": 13.224, "c": 7.62, "beta": 109.55}, "sites": [["Pb", "4i", 0.2612, 0, 0.7416], ["Pb", "8j", 0.2402, 0.3261, 0.7438], ["Po", "2a", 0, 0, 0], ["Se", "2d", 0, 0.5, 0.5], ["Se", "4g", 0, 0.3314, 0], ["Se", "4h", 0, 0.1608, 0.5]], "relaxed_in": "r²SCAN+rVV10", "before_relaxation": {"source": "a guess, made by putting other elements into another crystal's structure, with its cell estimated from like compounds, by learned potentials and a fit to DFT's volumes", "space_group": "C2/m", "cell": {"a": 7.693, "b": 13.335, "c": 7.694, "beta": 109.55}, "sites": [["Pb", "4i", 0.2608, 0, 0.7363], ["Pb", "8j", 0.2391, 0.3246, 0.7451], ["Po", "2a", 0, 0, 0], ["Se", "2d", 0, 0.5, 0.5], ["Se", "4g", 0, 0.3294, 0], ["Se", "4h", 0, 0.1585, 0.5]]}}, "values": {"formation_energy_eV_per_atom": -0.594, "energy_above_hull_meV_per_atom": 19, "cohesive_energy_eV_per_atom": 3.48, "band_gap_eV": 0.51, "gap_is_direct": false, "least_direct_gap_eV": 0.53, "density_g_per_cm3": 8.48, "volume_Å3_per_atom": 30.15, "magnetic_order": "none", "formation_energy_with_spin_orbit_eV_per_atom": -0.485, "band_gap_with_spin_orbit_eV": 0.0, "states_at_fermi_level_with_spin_orbit_per_eV_per_atom": null, "dimensions_of_bonding": 3, "is_polar": false, "nearest_neighbours_Å": {"Pb–Se": 2.99, "Pb–Po": 3.23}, "neighbours": {"Pb1": "5 Se (1 at 2.99, 2 at 3.07 and 2 at 3.12 Å) and 1 Po at 3.23 Å", "Pb2": "5 Se at 3.05 to 3.14 Å and 1 Po at 3.23 Å", "Po": "6 Pb at 3.23 Å [octahedron]", "Se1": "6 Pb (2 at 2.99 and 4 at 3.13 Å)", "Se2": "6 Pb (2 at 3.08, 2 at 3.09 and 2 at 3.12 Å)", "Se3": "6 Pb (2 at 3.05, 2 at 3.07 and 2 at 3.14 Å)"}, "lowest_mixture_of_other_formulas": [{"formula": "PbSe", "space_group": "Fm-3m", "share_of_atoms": 0.833, "formation_energy_eV_per_atom": -0.669, "structure_is_from": "the Materials Project"}, {"formula": "PbPo", "space_group": "Fm-3m", "share_of_atoms": 0.167, "formation_energy_eV_per_atom": -0.334}], "energy_above_that_mixture_meV_per_atom": 19}, "notes_on_the_results": {"notes": ["The values with spin–orbit coupling rest on a further run, with no atom moved. All the others leave it out. In our tests on four compounds of Pb, formation energies lay 0.12 eV per atom below measured enthalpies on average without the coupling, and 0.03 below with it. Its states at the Fermi level have no value with spin–orbit coupling, since the mesh of k-points doesn't resolve so few.", "With a gap as narrow as this crystal's, r²SCAN+rVV10 can put the wrong valley lowest, as it does in Ge.", "Through its 5 Se, each Pb shares edges with 8 Pb, and corners with 9 Pb (Pb–Se–Pb 94 to 180°). That count leaves out Po.", "The formation energy is relative to fcc Pb, simple cubic Po and trigonal Se.", "The relaxed crystal is itself among the listed phases, one built by analogy with a form of Pb₆TeSe₅.", "No moments survive from a start with parallel spins.", "The band gap is indirect, from the zone-boundary point k = (0, 1, 0) to the zone-boundary point k = (0.5, 0.5, −0.5). The least direct gap lies at Γ. Here k is in the reciprocal axes of the conventional cell.", "With spin–orbit coupling it has no gap, as the valence and conduction bands touch."]}, "run_times": {"relaxation_and_ground_state": ["The learned potential PET-MAD, first guess at the structure, which DFT may not use (12 atoms): 14 s on 4 vCPUs (Intel Xeon).", "r²SCAN+rVV10 single point, 2 runs (12 atoms): 33 s (36 k-points) and 76 s (3×3×3 k-mesh, spin-polarised) on 4 vCPUs (Intel Xeon).", "r²SCAN+rVV10 single point (12 atoms, 5×5×5 k-mesh): 22 s on 16 vCPUs (Intel Xeon).", "r²SCAN+rVV10 relaxation (12 atoms, 60 k-points, 9 steps): 82 s on 16 vCPUs (Intel Xeon).", "r²SCAN+rVV10 single point with band energies, 2 runs (12 atoms, 4×4×4 k-mesh): 21 s (bands at 94 k-points) and 21 s (bands at 28 k-points) on 16 vCPUs (Intel Xeon).", "r²SCAN+rVV10+SOC single point with band energies (12 atoms, 36 k-points, bands at 8 k-points): 95 s on 16 vCPUs (Intel Xeon).", "r²SCAN+rVV10+SOC single point with density of states (12 atoms, 4×4×4 k-mesh, 8×8×8 k-mesh for the density of states): 3.5 min on 16 vCPUs (AMD EPYC).", "Together these used 2.1 vCPU-hours."]}}